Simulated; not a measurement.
{"material": "amorphous In₆₆Zn₃₄ oxide", "family": "amorphous oxide semiconductors", "design": {"base": "In", "second": "Zn", "second_percent": 34, "third": null, "third_percent": 0, "fourth": null, "fourth_percent": 0}, "nominal_atomic_percent": {"In": 28.33, "O": 57.08, "Zn": 14.59}, "method": "One cell of this glass, which learned potentials quenched from the melt and DFT then relaxed. One cell's values scatter about the glass's. Springs kept the hot anions from pairing. So fast a quench leaves more disorder than a real glass has, and the composition may really crystallise or unmix. VASP then calculated the cells in r²SCAN+rVV10 at one k-point, without spin. A cell counts as relaxed if no force is over 0.15 eV/Å. A learned potential proposes how the ions follow a strain or a field, and directions in which it slides are pinned. That can leave one cell's modulus a fifth too high. The moduli are Voigt's averages, an upper bound. Neighbours are counted within 1.32 times the cation's usual distance to its three nearest anions, and their means are over the cations. The mean bond length averages each kind of bond's median. The formation energy is from the elements' crystals and molecules, whose runs had their own cutoff and k-meshes, with no correction. The electrons' responses are plain r²SCAN's. ε∞ is from our DFT code, by perturbation theory on a 3×3×3 mesh, with the cells as VASP had relaxed them. The ions' part of κ is VASP's, with Born charges from a finite field at one k-point. The spectrum is VASP's, of independent electrons on a 3×3×3 mesh, with the empty bands raised by HSE06's shift. Tauc's line is fitted where α is 30,000 to 200,000 per cm, and no gap is given where it ends well below the cells' lowest transitions. The index is at 633 nm, from our DFT code's ε∞, with that spectrum's dispersion.", "check_against_measurements": {"summary": "Against measurements on dense films and bulk glasses of oxides and oxynitrides, this method's mean error, and its root-mean-square error in a change, were: density 1% low and 5% (45 cases); Young's modulus 18% low and 21% (29 cases); index 1% high and 3% (34 cases); dielectric constant κ 3% low and 37% (76 cases); Tauc gap 13% low and 23% (31 cases, and 1 with no value). Over amorphous materials of all sorts, they were 1% high and 2% for 50 bond lengths, and 1% high and 13% for 53 coordination numbers. No formation energy or thermal conductivity was compared. Those cases had ε∞ from VASP's finite field at one k-point, so the index and κ with our DFT code's ε∞ haven't been compared with measurements.", "properties": {"density": {"bar": "met", "least_change_taken_as_resolved": "12%"}, "Young's modulus": {"bar": "missed, with an error in a change of 21% (23% among films), against a bar of 11% and 64% for predicting no change", "least_change_taken_as_resolved": "26%"}, "refractive index": {"bar": "missed, with an error in a change of 4.1% among films, against a bar of 3.5% and 19% for predicting no change", "least_change_taken_as_resolved": "7%"}, "dielectric constant κ": {"bar": "missed, with an error in a change of 37% (45% among films), against a bar of 15% and 90% for predicting no change", "least_change_taken_as_resolved": "57%"}, "mean bond length": {"bar": "missed, with an error in a change of 2.7% among films, against a bar of 2% and 22% for predicting no change", "least_change_taken_as_resolved": "4%"}, "mean coordination number": {"bar": "missed, with an error in a change of 13% (15% among films), against a bar of 10% and 69% for predicting no change", "least_change_taken_as_resolved": "17%"}}}, "atoms_in_the_cell": {"In": 28, "O": 56, "Zn": 14}, "density_g_per_cm3": 6.5, "youngs_modulus_gpa": 102.801, "mean_coordination": 5.071, "mean_bond_length_angstrom": 2.117, "formation_energy_ev_per_atom": -1.693, "static_dielectric_constant": 14.237, "refractive_index": 2.237, "bulk_modulus_gpa": 102.005, "shear_modulus_gpa": 38.588, "electronic_dielectric_constant": 4.565, "hse06_gap_between_levels_at_gamma_ev": 1.972, "failures": [], "structure_from_the_learned_potential": {"cubic_cell_side_angstrom": 10.904, "positions_angstrom": {"In": [[8.282, 8.086, 8.281], [0.104, 8.3, 5.378], [8.888, 4.718, 2.7], [3.508, 7.99, 4.291], [5.331, 8.282, 9.301], [4.347, 3.49, 4.306], [8.433, 7.078, 0.518], [9.841, 2.622, 5.729], [1.617, 5.342, 5.608], [1.502, 2.411, 10.397], [2.86, 5.164, 1.918], [5.289, 5.763, 6.728], [6.227, 9.205, 5.788], [9.568, 10.403, 10.589], [0.213, 10.896, 7.786], [8.644, 9.564, 3.535], [0.556, 7.67, 1.615], [7.903, 4.806, 8.435], [6.787, 1.376, 4.355], [2.996, 5.767, 9.494], [4.681, 3.091, 9.626], [9.655, 1.53, 2.499], [3.783, 8.653, 0.994], [6.305, 6.723, 3.154], [7.707, 0.408, 8.019], [8.846, 6.267, 5.736], [0.184, 7.256, 9.028], [2.726, 0.032, 5.751]], "O": [[0.763, 1.199, 2.468], [4.447, 7.09, 10.771], [9.242, 4.371, 6.925], [1.316, 6.429, 10.688], [5.96, 2.827, 0.394], [2.322, 7.046, 2.58], [2.097, 7.464, 5.685], [2.765, 3.586, 8.852], [3.682, 4.67, 6.058], [8.836, 0.927, 4.302], [8.876, 3.065, 1.38], [7.252, 5.583, 1.416], [3.663, 1.896, 5.674], [6.635, 0.467, 6.271], [10.136, 3.346, 3.796], [4.142, 6.952, 8.072], [5.374, 1.43, 8.516], [10.067, 6.009, 1.538], [6.2, 3.144, 5.352], [4.844, 8.213, 2.73], [7.259, 6.452, 7.224], [2.975, 10.101, 3.77], [10.18, 8.388, 10.883], [0.702, 10.268, 5.818], [6.575, 9.225, 7.863], [5.42, 7.226, 5.135], [7.73, 5.538, 4.168], [5.914, 4.364, 8.413], [5.037, 1.704, 3.092], [10.73, 6.243, 4.799], [8.373, 8.478, 5.298], [9.551, 1.383, 7.308], [1.833, 9.384, 1.08], [10.003, 7.495, 7.197], [1.317, 8.953, 8.451], [7.249, 8.478, 10.318], [5.175, 10.397, 1.142], [7.698, 8.18, 2.214], [8.99, 6.25, 9.501], [10.738, 3.558, 9.736], [0.482, 0.474, 10.011], [9.324, 9.894, 8.517], [7.992, 0.794, 10.015], [1.354, 5.826, 7.944], [10.763, 8.988, 3.273], [3.902, 4.584, 0.154], [4.055, 9.391, 6.219], [3.735, 9.573, 9.703], [3.378, 1.527, 10.673], [2.341, 4.188, 3.795], [1.363, 3.755, 1.21], [4.837, 5.043, 2.856], [6.507, 10.201, 3.891], [2.238, 0.829, 7.747], [0.867, 3.424, 6.342], [8.696, 10.714, 1.62]], "Zn": [[5.394, 2.022, 6.727], [1.307, 10.331, 2.787], [1.106, 2.991, 3.036], [7.729, 2.275, 0.151], [3.792, 0.417, 8.967], [2.587, 2.803, 7.072], [2.837, 8.286, 7.38], [1.793, 9.882, 10.117], [5.648, 4.662, 1.052], [4.756, 1.434, 1.153], [0.159, 4.243, 8.006], [4.766, 10.49, 3.091], [0.028, 4.857, 0.219], [6.923, 9.649, 1.084]]}}, "structure_relaxed_by_dft": {"cubic_cell_side_angstrom": 10.869, "positions_angstrom": {"In": [[8.253, 8.063, 8.246], [0.108, 8.274, 5.356], [8.876, 4.711, 2.706], [3.496, 7.965, 4.281], [5.32, 8.243, 9.277], [4.327, 3.488, 4.29], [8.411, 7.065, 0.523], [9.807, 2.612, 5.716], [1.607, 5.329, 5.585], [1.478, 2.392, 10.374], [2.853, 5.166, 1.896], [5.274, 5.73, 6.709], [6.199, 9.173, 5.766], [9.532, 10.366, 10.553], [0.202, 10.856, 7.753], [8.619, 9.539, 3.539], [0.557, 7.65, 1.618], [7.886, 4.777, 8.429], [6.768, 1.38, 4.339], [2.989, 5.739, 9.457], [4.66, 3.07, 9.601], [9.625, 1.527, 2.477], [3.769, 8.621, 0.999], [6.286, 6.703, 3.153], [7.65, 0.399, 7.999], [8.817, 6.244, 5.729], [0.187, 7.232, 9.006], [2.72, 0.038, 5.727]], "O": [[0.771, 1.209, 2.397], [4.441, 7.054, 10.751], [9.21, 4.352, 6.903], [1.328, 6.41, 10.668], [5.949, 2.812, 0.391], [2.333, 7.045, 2.582], [2.085, 7.442, 5.673], [2.739, 3.566, 8.835], [3.656, 4.65, 6.049], [8.814, 0.918, 4.286], [8.878, 3.08, 1.359], [7.239, 5.567, 1.417], [3.658, 1.89, 5.645], [6.603, 0.468, 6.241], [10.108, 3.322, 3.781], [4.137, 6.924, 8.05], [5.373, 1.414, 8.496], [10.043, 6.005, 1.548], [6.188, 3.159, 5.332], [4.844, 8.199, 2.726], [7.232, 6.424, 7.228], [2.96, 10.07, 3.756], [10.151, 8.36, 10.842], [0.695, 10.247, 5.781], [6.54, 9.203, 7.841], [5.397, 7.191, 5.127], [7.702, 5.512, 4.169], [5.897, 4.325, 8.38], [5.02, 1.716, 3.077], [10.69, 6.217, 4.76], [8.327, 8.453, 5.302], [9.497, 1.365, 7.28], [1.821, 9.349, 1.077], [9.98, 7.468, 7.17], [1.3, 8.934, 8.42], [7.234, 8.456, 10.285], [5.151, 10.363, 1.126], [7.684, 8.151, 2.225], [8.98, 6.213, 9.487], [10.665, 3.532, 9.701], [0.464, 0.484, 9.978], [9.291, 9.86, 8.483], [7.948, 0.776, 9.988], [1.354, 5.809, 7.919], [10.726, 8.962, 3.265], [3.899, 4.56, 0.146], [4.043, 9.36, 6.191], [3.716, 9.52, 9.664], [3.353, 1.498, 10.632], [2.333, 4.197, 3.778], [1.364, 3.754, 1.188], [4.823, 5.035, 2.851], [6.496, 10.174, 3.871], [2.229, 0.817, 7.718], [0.866, 3.402, 6.307], [8.672, 10.676, 1.617]], "Zn": [[5.378, 2.028, 6.709], [1.303, 10.314, 2.766], [1.113, 2.989, 3.019], [7.724, 2.285, 0.134], [3.785, 0.395, 8.925], [2.586, 2.799, 7.05], [2.83, 8.261, 7.37], [1.785, 9.87, 10.086], [5.641, 4.639, 1.055], [4.729, 1.424, 1.148], [0.16, 4.224, 7.981], [4.751, 10.458, 3.082], [10.868, 4.84, 0.212], [6.9, 9.625, 1.098]]}}, "run_times": ["r²SCAN response to a field in our DFT code, 4 runs (98 to 100 atoms): 27 to 34 s each on one H100."]}